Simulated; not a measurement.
{"formula": "BiCuSF2", "space_group": "Cmcm", "property": "infrared spectrum", "method": {"name": "r²SCAN, from the harmonic vibrations at Γ and the Born charges", "program": "dft", "known_error": "In our tests of r²SCAN on 200 measured infrared and Raman lines of 41 crystals, half of the frequencies were within 1.6% and nine in ten within 7%, soft ones worst, but no intensity was compared with a measurement."}, "notes": ["By symmetry, the optical modes are 4Ag + 3B1g + B2g + 4B3g, seen in Raman spectra alone; 5B1u + 5B2u + 3B3u, seen in infrared spectra alone; and 2Au, seen in neither.", "Only a few kinds of bond are examined in naming a mode's motion, so it may also stretch others.", "The lines are at their harmonic, transverse frequencies. Stability away from Γ wasn't calculated. Intensities are areas, averaged over directions and for a mole of the formula as it's written. A relative one has the largest as 100, and is null where symmetry forbids the line. Brackets give the direction of the field that is absorbed. Only the main shares of the kinetic energy are given.", "The values leave out spin–orbit coupling.", "The remaining notes are on the crystal's structure and ground state.", "r²SCAN puts Cu's and Ag's filled d levels too high, so such a compound's gap is typically 1 to 2 eV too narrow, and can close.", "With spin–orbit coupling a gap in r²SCAN is usually too narrow, so it needn't be nearer the real one than the gap without."], "structure": {"cell": {"a": 3.864, "b": 12.629, "c": 7.251}, "sites": [["Bi", "4c", 0, 0.2607, 0.25], ["Cu", "4a", 0, 0, 0], ["S", "4c", 0, 0.913, 0.25], ["F", "8f", 0, 0.3142, 0.5604]], "relaxed_in": "r²SCAN", "starting_structure": "a calculated one from the Open Quantum Materials Database"}, "values": {"infrared_active_lines": 13, "strongest_line_cm-1": 102, "its_intensity_km_per_mol": 575, "total_intensity_km_per_mol": 1723, "highest_polar_longitudinal_frequency_cm-1": 453, "lines": [{"frequency_cm-1": 25, "symmetry": "B1g", "relative_intensity": null, "raman_active": true, "kinetic_energy": "Bi 96%"}, {"frequency_cm-1": 34, "symmetry": "B3u (∥ a)", "relative_intensity": 22, "raman_active": false, "kinetic_energy": "Cu 63%, Bi 32%"}, {"frequency_cm-1": 43, "symmetry": "B1u (∥ c)", "relative_intensity": 17, "raman_active": false, "kinetic_energy": "Cu 53%, Bi 31%"}, {"frequency_cm-1": 66, "symmetry": "Au", "relative_intensity": null, "raman_active": false, "kinetic_energy": "Cu 99%"}, {"frequency_cm-1": 76, "symmetry": "B1u (∥ c)", "relative_intensity": 10, "raman_active": false, "kinetic_energy": "Cu 71%"}, {"frequency_cm-1": 83, "symmetry": "Ag", "relative_intensity": null, "raman_active": true, "kinetic_energy": "Bi 97%"}, {"frequency_cm-1": 90, "symmetry": "B2u (∥ b)", "relative_intensity": 0, "raman_active": false, "kinetic_energy": "Cu 84%"}, {"frequency_cm-1": 102, "symmetry": "B3u (∥ a)", "relative_intensity": 100, "raman_active": false, "kinetic_energy": "F 72%, Cu 17%"}, {"frequency_cm-1": 126, "symmetry": "B1u (∥ c)", "relative_intensity": 79, "raman_active": false, "kinetic_energy": "F 90%"}, {"frequency_cm-1": 149, "symmetry": "B3g", "relative_intensity": null, "raman_active": true, "kinetic_energy": "Bi 96%"}, {"frequency_cm-1": 164, "symmetry": "Au", "relative_intensity": null, "raman_active": false, "kinetic_energy": "F 99%"}, {"frequency_cm-1": 189, "symmetry": "B1g", "relative_intensity": null, "raman_active": true, "kinetic_energy": "S 85%"}, {"frequency_cm-1": 190, "symmetry": "B1u (∥ c)", "relative_intensity": 14, "raman_active": false, "kinetic_energy": "F 77%, Cu 19%"}, {"frequency_cm-1": 198, "symmetry": "B2u (∥ b)", "relative_intensity": 21, "raman_active": false, "kinetic_energy": "Cu 45%, S 25%, Bi 21%"}, {"frequency_cm-1": 199, "symmetry": "Ag", "relative_intensity": null, "raman_active": true, "kinetic_energy": "F 94%"}, {"frequency_cm-1": 200, "symmetry": "B3g", "relative_intensity": null, "raman_active": true, "kinetic_energy": "F 97%"}, {"frequency_cm-1": 203, "symmetry": "B2u (∥ b)", "relative_intensity": 19, "raman_active": false, "kinetic_energy": "F 76%"}, {"frequency_cm-1": 235, "symmetry": "B3u (∥ a)", "relative_intensity": 3, "raman_active": false, "kinetic_energy": "S 84%"}, {"frequency_cm-1": 242, "symmetry": "B1g", "relative_intensity": null, "raman_active": true, "kinetic_energy": "F 86%"}, {"frequency_cm-1": 245, "symmetry": "B3g", "relative_intensity": null, "raman_active": true, "kinetic_energy": "F 98%"}, {"frequency_cm-1": 272, "symmetry": "B2g", "relative_intensity": null, "raman_active": true, "kinetic_energy": "F 100%"}, {"frequency_cm-1": 315, "symmetry": "Ag", "relative_intensity": null, "raman_active": true, "kinetic_energy": "F 96%"}, {"frequency_cm-1": 337, "symmetry": "Ag", "relative_intensity": null, "raman_active": true, "kinetic_energy": "S 88%"}, {"frequency_cm-1": 357, "symmetry": "B2u (∥ b)", "relative_intensity": 13, "raman_active": false, "kinetic_energy": "F 80%"}, {"frequency_cm-1": 394, "symmetry": "B2u (∥ b)", "relative_intensity": 0, "raman_active": false, "kinetic_energy": "S 53%, Cu 27%, F 19%", "motion": "stretches Cu–S"}, {"frequency_cm-1": 397, "symmetry": "B3g", "relative_intensity": null, "raman_active": true, "kinetic_energy": "S 99%", "motion": "stretches Cu–S"}, {"frequency_cm-1": 453, "symmetry": "B1u (∥ c)", "relative_intensity": 0, "raman_active": false, "kinetic_energy": "S 65%, Cu 34%", "motion": "stretches Cu–S"}]}, "ground_state": {"method": "r²SCAN", "program": "dft", "energy_above_hull_meV_per_atom": 72, "magnetic_order": "none"}, "notes_on_the_results": {"notes": ["The Born charges, as means over directions and each element's atoms, are 4.63 for Bi, 0.22 for Cu, −1.13 for S and −1.86 for F. A line's dipole needn't follow from the mean Born charges, since their principal values run from 3.37 to 5.80 for Bi, from −1.99 to −0.06 for S and from −2.57 to −0.94 for F."]}, "run_times": {"this_property": ["r²SCAN DFPT Γ-point phonons, permittivity and Born charges with their ground state (10 atoms, 96 k-points, further k-points of its own for the field's response): 53 s on 16 vCPUs (Intel Xeon).", "r²SCAN DFPT Γ-point phonons with their ground state (10 atoms, 400 k-points): 1.8 min on 16 vCPUs (Intel Xeon).", "Together these used 43 vCPU-minutes."]}}